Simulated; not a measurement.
{"material": "ScIr on diamond(111)", "family": "contacts to diamond", "design": {"semiconductor": "diamond", "face": "(111)", "contact": "ScIr", "termination": null}, "name": "ScIr on diamond(111)", "semiconductor": "diamond", "semiconductor_face": "(111)", "contact": "ScIr", "contact_structure": "relaxed from COD 1537629", "contact_space_group": "Pm-3m", "spin": "none, so any magnetic order is left out", "terminating_element": null, "segregated_element": null, "method": "Periodic cells of alternating semiconductor and contact, each with two interfaces and its own orientation of the contact, which takes the strain. The learned potential PET-MAD chose each cell's endings and arrangement. Our DFT code then relaxed all but the semiconductor's middle in r²SCAN (PAW, 480 eV). A barrier joins r²SCAN's Fermi level to the bulk's HSE06 band edges through the electrostatic potential in that middle, with spin–orbit coupling in the valence edge. It and the interface energy are means of the cell's two interfaces. The interface energy is against the bulk semiconductor and the strained contact, whose strain energy is the learned potential's, at the chemical potentials given, which are in the middle of any range that is left free, and against the pure element for any added atoms. That with no reservoir has each cell at the potentials that favour it least, of those that the two crystals allow. A relaxation has settled once its forces are under 0.12 eV/Å and the next step promises under 0.03 eV, or once they are under 0.35 eV/Å and two steps have gained under 0.03 eV.", "check_against_measurements": {"summary": "This method failed its comparison with measurements on such contacts. Against published hole barriers of 38 contacts on bare or terminated diamond, it was 0.62 eV off (root mean square), and 0.31 eV too high on average. The difference between two contacts or terminations was 0.66 eV off, which ties with the 0.67 eV of predicting none. Compounds and interface energies are unchecked. That comparison came before terminated faces were made to keep their order, and a rerun of most of those cases was no better. The calculated gap is 5.30 eV, against a measured 5.47 (as quoted by Baumann and Nemanich, Journal of Applied Physics 83, 2072, 1998). So these values are this method's, and aren't known to be a real contact's.", "properties": {}}, "notes": ["with one cell, the barrier is that of the arrangement found, and another search could give a different one", "every interface is clean and at 0 K; the search lets the outer 3 to 4 Å of each crystal mix, which for a reactive metal can take up most or all of the contact, as that may be only 11 Å thick", "the search is short and can miss the lowest arrangement, and the barriers have no image lowering or band bending", "the k-mesh is shifted to leave out the zone's centre, so states at a band's very edge aren't sampled; a negative barrier means that the Fermi level lies in the band, and its size is rough", "VASP supplied the band edges' small steps from the k-mesh to the true extrema, and the spin–orbit shift"], "electron_barrier_eV": 3.92, "hole_barrier_eV": 1.38, "hse06_band_gap_eV": 5.3, "interface_energy_J_per_m2": 2.36, "interface_energy_with_no_reservoir_J_per_m2": 3.29, "values_are": "means over the cells", "cells_without_a_result": 0, "barrier_standard_error_eV": 0.14, "barrier_standard_error_is": "from the 0.14 eV by which such a contact's cells usually scatter", "chemical_potentials_against_the_elements_eV": {"C": 0.0, "Sc": -1.14, "Ir": -1.14}, "cells": [{"contact_face": "(100)", "contact_strains_percent": [-0.2, -4.0], "area_angstrom2": 49.4, "formula": "C180Ir20Sc25", "electron_barrier_eV": 3.92, "hole_barrier_eV": 1.38, "interface_energy_J_per_m2": 2.36, "k_mesh": [6, 2, 1], "largest_force_eV_per_angstrom": 0.189, "relaxation_settled": true, "thickest_mixed_layer_angstrom": 0.0, "contact_atoms": 45, "contact_atoms_over_3.6_angstrom_from_the_semiconductors": 35, "structure_from_the_learned_potential": {"lattice_angstrom": [[0.0, 4.361, 0.0], [-11.33, -2.18, 0.0], [-3.755, 0.784, 36.227]], "species": ["Ir", "Ir", "Ir", "Ir", "Ir", "Sc", "Sc", "Sc", "Sc", "Sc", "C", "C", "C", "C", "C", "C", "C", "C", "C", "C", "C", "C", "C", "C", "C", "C", "C", "C", "C", "C", "C", "C", "C", "C", "C", "C", "C", "C", "C", "C", "C", "C", "C", "C", "C", "C", "C", "C", "C", "C", "C", "C", "C", "C", "C", "C", "C", "C", "C", "C", "C", "C", "C", "C", "C", "C", "C", "C", "C", "C", "C", "C", "C", "C", "C", "C", "C", "C", "C", "C", "C", "C", "C", "C", "C", "C", "C", "C", "C", "C", "C", "C", "C", "C", "C", "C", "C", "C", "C", "C", "C", "C", "C", "C", "C", "C", "C", "C", "C", "C", "C", "C", "C", "C", "C", "C", "C", "C", "C", "C", "C", "C", "C", "C", "C", "C", "C", "C", "C", "C", "C", "C", "C", "C", "C", "C", "C", "C", "C", "C", "C", "C", "C", "C", "C", "C", "C", "C", "C", "C", "C", "C", "C", "C", "C", "C", "C", "C", "C", "C", "C", "C", "C", "C", "C", "C", "C", "C", "C", "C", "C", "C", "C", "C", "C", "C", "C", "C", "C", "C", "C", "C", "C", "C", "C", "C", "C", "C", "C", "C", "Sc", "Sc", "Sc", "Sc", "Sc", "Ir", "Ir", "Ir", "Ir", "Ir", "Sc", "Sc", "Sc", "Sc", "Sc", "Ir", "Ir", "Ir", "Ir", "Ir", "Sc", "Sc", "Sc", "Sc", "Sc", "Ir", "Ir", "Ir", "Ir", "Ir", "Sc", "Sc", "Sc", "Sc", "Sc"], "cartesian_positions_angstrom": [[-6.81, -1.13, -14.188], [-4.544, 1.049, -14.186], [-9.066, 1.081, -14.174], [-2.286, 3.262, -14.173], [-0.011, 1.046, -14.172], [-0.006, 3.155, -12.432], [-6.76, 1.012, -12.426], [-4.593, 3.184, -12.426], [-9.052, -1.034, -12.374], [-2.297, 1.15, -12.373], [-6.27, 2.192, -10.532], [-3.746, 2.17, -10.532], [-10.079, 0.006, -10.532], [-1.245, 2.187, -10.534], [-7.581, -0.012, -10.532], [-5.058, 0.009, -10.533], [-11.328, -2.179, -10.51], [-8.794, 2.154, -10.501], [-2.532, -0.022, -10.497], [-10.068, -1.459, -10.057], [-1.256, 0.722, -10.056], [-5.024, 2.901, -10.052], [-6.299, 0.721, -10.052], [-3.785, 0.724, -10.052], [-7.543, 2.903, -10.049], [-11.325, 0.72, -10.04], [-8.819, 0.722, -10.04], [-2.503, 2.904, -10.045], [-5.03, 2.908, -8.464], [-6.3, 0.734, -8.463], [-1.264, 0.731, -8.461], [-10.068, -1.447, -8.461], [-7.549, 2.91, -8.458], [-11.328, 0.73, -8.46], [-3.774, 0.726, -8.461], [-8.818, 0.721, -8.46], [-2.513, 2.906, -8.466], [-0.002, 1.456, -7.959], [-5.031, 1.451, -7.96], [-2.518, 1.46, -7.956], [-1.259, 3.636, -7.961], [-3.772, 3.632, -7.96], [-8.811, -0.726, -7.955], [-6.293, -0.723, -7.959], [-7.56, 1.453, -7.958], [-10.07, 1.457, -7.961], [-0.002, 1.459, -6.413], [-2.519, 1.454, -6.414], [-5.04, 1.456, -6.412], [-8.808, -0.722, -6.413], [-1.26, 3.638, -6.416], [-3.778, 3.639, -6.416], [-10.075, 1.456, -6.417], [-7.557, 1.458, -6.413], [-6.296, -0.724, -6.411], [-7.553, 0.007, -5.898], [-10.07, 0.002, -5.9], [-1.262, 2.184, -5.904], [-11.331, -2.175, -5.903], [-3.778, 2.184, -5.905], [-8.817, 2.185, -5.901], [-5.038, 0.002, -5.9], [-2.519, 0.002, -5.9], [-6.298, 2.182, -5.901], [-11.331, -2.176, -4.365], [-7.553, 0.004, -4.359], [-1.263, 2.187, -4.366], [-10.074, 0.003, -4.36], [-2.519, 0.006, -4.362], [-6.295, 2.186, -4.362], [-3.78, 2.185, -4.364], [-8.814, 2.181, -4.361], [-5.035, 0.007, -4.362], [-5.037, 2.915, -3.851], [-2.52, 2.913, -3.852], [-3.777, 0.733, -3.85], [-0.004, 2.911, -3.851], [-1.259, 0.734, -3.851], [-8.814, 0.729, -3.85], [-10.073, -1.45, -3.849], [-6.294, 0.732, -3.851], [-7.555, 2.91, -3.85], [-5.036, 2.907, -2.313], [-2.518, 2.907, -2.313], [-3.777, 0.727, -2.313], [0.0, 2.907, -2.313], [-1.259, 0.727, -2.313], [-8.812, 0.727, -2.313], [-10.071, -1.454, -2.313], [-6.294, 0.727, -2.313], [-7.553, 2.907, -2.313], [-3.777, -0.727, -1.799], [-1.259, 3.634, -1.799], [-2.518, 1.454, -1.799], [-10.071, 1.454, -1.799], [0.0, 1.454, -1.799], [-7.553, 1.454, -1.799], [-8.812, -0.727, -1.799], [-5.036, 1.454, -1.799], [-6.294, -0.727, -1.799], [-3.777, -0.727, -0.257], [-1.259, 3.634, -0.257], [-2.518, 1.454, -0.257], [-10.071, 1.454, -0.257], [0.0, 1.454, -0.257], [-7.553, 1.454, -0.257], [-8.812, -0.727, -0.257], [-5.036, 1.454, -0.257], [-6.294, -0.727, -0.257], [-2.518, 0.0, 0.257], [0.0, 0.0, 0.257], [-1.259, 2.18, 0.257], [-8.812, 2.18, 0.257], [-10.071, 0.0, 0.257], [-6.294, 2.18, 0.257], [-7.553, 0.0, 0.257], [-3.777, 2.18, 0.257], [-5.036, 0.0, 0.257], [-2.518, 0.0, 1.799], [0.0, 0.0, 1.799], [-1.259, 2.18, 1.799], [-8.812, 2.18, 1.799], [-10.071, 0.0, 1.799], [-6.294, 2.18, 1.799], [-7.553, 0.0, 1.799], [-3.777, 2.18, 1.799], [-5.036, 0.0, 1.799], [-1.259, 0.727, 2.313], [-10.071, -1.454, 2.313], [0.0, 2.907, 2.313], [-7.553, -1.454, 2.313], [-8.812, 0.727, 2.313], [-5.036, 2.907, 2.313], [-6.294, 0.727, 2.313], [-2.518, 2.907, 2.313], [-3.777, 0.727, 2.313], [-1.259, 0.73, 3.851], [-10.071, -1.45, 3.849], [-0.001, 2.912, 3.85], [-7.549, -1.449, 3.853], [-8.81, 0.732, 3.852], [-5.032, 2.91, 3.85], [-6.291, 0.732, 3.852], [-2.512, 2.91, 3.851], [-3.769, 0.729, 3.85], [-3.772, -0.724, 4.365], [-2.515, 1.458, 4.368], [-7.551, 1.457, 4.365], [-10.072, 1.457, 4.368], [-8.813, -0.722, 4.364], [-1.256, 3.638, 4.366], [-6.29, -0.723, 4.368], [-5.03, 1.456, 4.366], [-11.331, -0.722, 4.367], [-2.521, 1.453, 5.913], [-8.821, -0.722, 5.91], [-3.784, -0.73, 5.906], [-7.556, 1.452, 5.911], [-10.073, 1.449, 5.911], [-5.033, 1.456, 5.912], [-6.289, -0.727, 5.917], [-11.334, -0.726, 5.915], [-1.26, 3.638, 5.913], [-5.035, 0.003, 6.413], [-3.777, 2.185, 6.414], [-6.291, 2.177, 6.416], [-8.812, 2.183, 6.411], [-1.264, 2.184, 6.419], [0.008, -0.002, 6.415], [-2.526, -0.007, 6.411], [-10.082, 0.002, 6.416], [-7.559, -0.006, 6.418], [-3.781, 2.186, 7.984], [-1.264, 2.186, 7.997], [-6.285, 2.188, 7.994], [-10.08, 0.002, 7.992], [-8.8, 2.186, 7.991], [-5.04, 0.005, 7.997], [-2.519, 0.004, 7.999], [0.006, 0.006, 8.006], [-7.559, 0.006, 8.009], [-3.781, 0.752, 8.44], [-1.249, 0.72, 8.464], [-6.307, 0.722, 8.464], [-10.038, -1.432, 8.474], [-8.846, 0.748, 8.475], [-2.529, 2.905, 8.481], [-5.025, 2.911, 8.486], [-0.018, 2.895, 8.481], [-7.53, 2.895, 8.482], [-3.762, -0.44, 10.326], [-10.556, 1.81, 10.358], [-8.297, -0.365, 10.361], [-6.071, 1.919, 10.387], [-1.456, 1.921, 10.387], [-3.766, 1.819, 12.121], [-1.496, 4.037, 12.132], [-6.036, -0.324, 12.133], [-10.557, -0.347, 12.137], [-8.305, 1.834, 12.137], [-1.502, 1.846, 13.76], [-10.565, 1.838, 13.763], [-6.028, 1.846, 13.761], [-3.765, -0.346, 13.748], [-8.294, -0.341, 13.764], [-1.501, 4.025, 15.444], [-10.563, -0.339, 15.446], [-6.027, -0.336, 15.444], [-3.764, 1.841, 15.444], [-8.295, 1.842, 15.447], [-1.501, 1.842, 17.093], [-10.564, 1.841, 17.091], [-6.028, 1.842, 17.093], [-3.765, -0.34, 17.091], [-8.295, -0.34, 17.091], [-1.501, 4.025, 18.737], [-10.564, -0.339, 18.735], [-6.027, -0.335, 18.737], [-3.764, 1.841, 18.74], [-8.293, 1.841, 18.735], [-1.503, 1.848, 20.43], [-10.565, 1.837, 20.415], [-6.027, 1.848, 20.432], [-3.766, -0.343, 20.429], [-8.295, -0.343, 20.415]]}, "structure_relaxed_in_r2scan": {"lattice_angstrom": [[0.0, 4.361, 0.0], [-11.33, -2.18, 0.0], [-3.761, 0.759, 36.165]], "species": ["Ir", "Ir", "Ir", "Ir", "Ir", "Sc", "Sc", "Sc", "Sc", "Sc", "C", "C", "C", "C", "C", "C", "C", "C", "C", "C", "C", "C", "C", "C", "C", "C", "C", "C", "C", "C", "C", "C", "C", "C", "C", "C", "C", "C", "C", "C", "C", "C", "C", "C", "C", "C", "C", "C", "C", "C", "C", "C", "C", "C", "C", "C", "C", "C", "C", "C", "C", "C", "C", "C", "C", "C", "C", "C", "C", "C", "C", "C", "C", "C", "C", "C", "C", "C", "C", "C", "C", "C", "C", "C", "C", "C", "C", "C", "C", "C", "C", "C", "C", "C", "C", "C", "C", "C", "C", "C", "C", "C", "C", "C", "C", "C", "C", "C", "C", "C", "C", "C", "C", "C", "C", "C", "C", "C", "C", "C", "C", "C", "C", "C", "C", "C", "C", "C", "C", "C", "C", "C", "C", "C", "C", "C", "C", "C", "C", "C", "C", "C", "C", "C", "C", "C", "C", "C", "C", "C", "C", "C", "C", "C", "C", "C", "C", "C", "C", "C", "C", "C", "C", "C", "C", "C", "C", "C", "C", "C", "C", "C", "C", "C", "C", "C", "C", "C", "C", "C", "C", "C", "C", "C", "C", "C", "C", "C", "C", "C", "Sc", "Sc", "Sc", "Sc", "Sc", "Ir", "Ir", "Ir", "Ir", "Ir", "Sc", "Sc", "Sc", "Sc", "Sc", "Ir", "Ir", "Ir", "Ir", "Ir", "Sc", "Sc", "Sc", "Sc", "Sc", "Ir", "Ir", "Ir", "Ir", "Ir", "Sc", "Sc", "Sc", "Sc", "Sc"], "cartesian_positions_angstrom": [[-6.807, -1.115, -14.153], [-4.541, 1.065, -14.152], [-9.066, 1.098, -14.128], [-2.28, 3.279, -14.128], [-0.01, 1.055, -14.125], [-0.007, 3.162, -12.404], [-6.758, 1.027, -12.404], [-4.591, 3.205, -12.404], [-9.037, -1.01, -12.355], [-2.31, 1.173, -12.355], [-6.277, 2.195, -10.518], [-3.753, 2.17, -10.528], [-10.079, 0.007, -10.527], [-1.257, 2.184, -10.527], [-7.579, -0.011, -10.526], [-5.056, 0.013, -10.518], [-11.33, -2.171, -10.501], [-8.8, 2.152, -10.496], [-2.535, -0.028, -10.495], [-10.077, -1.456, -10.063], [-1.257, 0.722, -10.064], [-5.034, 2.905, -10.055], [-6.298, 0.726, -10.055], [-3.789, 0.725, -10.063], [-7.547, 2.904, -10.063], [-11.333, 0.723, -10.045], [-8.821, 0.72, -10.048], [-2.512, 2.902, -10.046], [-5.03, 2.908, -8.471], [-6.304, 0.731, -8.472], [-1.264, 0.726, -8.47], [-10.065, -1.45, -8.469], [-7.547, 2.907, -8.473], [-11.327, 0.728, -8.467], [-3.78, 0.725, -8.472], [-8.816, 0.724, -8.468], [-2.517, 2.906, -8.464], [-0.001, 1.453, -7.98], [-5.036, 1.452, -7.981], [-2.521, 1.452, -7.973], [-1.258, 3.633, -7.972], [-3.777, 3.635, -7.97], [-8.806, -0.728, -7.974], [-6.293, -0.724, -7.98], [-7.558, 1.456, -7.973], [-10.069, 1.456, -7.971], [-0.001, 1.455, -6.424], [-2.519, 1.449, -6.422], [-5.036, 1.454, -6.427], [-8.81, -0.728, -6.424], [-1.253, 3.634, -6.42], [-3.78, 3.633, -6.419], [-10.069, 1.453, -6.419], [-7.548, 1.454, -6.422], [-6.294, -0.726, -6.427], [-7.553, 0.0, -5.913], [-10.07, -0.002, -5.911], [-1.261, 2.179, -5.912], [-11.326, -2.177, -5.911], [-3.777, 2.179, -5.91], [-8.808, 2.18, -5.911], [-5.039, 0.002, -5.914], [-2.517, -0.005, -5.911], [-6.291, 2.183, -5.912], [-11.329, -2.184, -4.366], [-7.552, -0.001, -4.369], [-1.259, 2.177, -4.367], [-10.066, -0.001, -4.366], [-2.52, -0.003, -4.367], [-6.293, 2.178, -4.368], [-3.776, 2.178, -4.366], [-8.81, 2.182, -4.367], [-5.035, -0.004, -4.368], [-5.035, 2.904, -3.855], [-2.517, 2.905, -3.855], [-3.778, 0.724, -3.854], [0.001, 2.902, -3.856], [-1.26, 0.723, -3.856], [-8.808, 0.728, -3.855], [-10.071, -1.455, -3.856], [-6.292, 0.724, -3.856], [-7.55, 2.907, -3.855], [-5.036, 2.907, -2.313], [-2.518, 2.907, -2.313], [-3.777, 0.727, -2.313], [0.0, 2.907, -2.313], [-1.259, 0.727, -2.313], [-8.812, 0.727, -2.313], [-10.071, -1.454, -2.313], [-6.294, 0.727, -2.313], [-7.553, 2.907, -2.313], [-3.777, -0.727, -1.799], [-1.259, 3.634, -1.799], [-2.518, 1.454, -1.799], [-10.071, 1.454, -1.799], [0.0, 1.454, -1.799], [-7.553, 1.454, -1.799], [-8.812, -0.727, -1.799], [-5.036, 1.454, -1.799], [-6.294, -0.727, -1.799], [-3.777, -0.727, -0.257], [-1.259, 3.634, -0.257], [-2.518, 1.454, -0.257], [-10.071, 1.454, -0.257], [0.0, 1.454, -0.257], [-7.553, 1.454, -0.257], [-8.812, -0.727, -0.257], [-5.036, 1.454, -0.257], [-6.294, -0.727, -0.257], [-2.518, 0.0, 0.257], [0.0, 0.0, 0.257], [-1.259, 2.18, 0.257], [-8.812, 2.18, 0.257], [-10.071, 0.0, 0.257], [-6.294, 2.18, 0.257], [-7.553, 0.0, 0.257], [-3.777, 2.18, 0.257], [-5.036, 0.0, 0.257], [-2.518, 0.0, 1.799], [0.0, 0.0, 1.799], [-1.259, 2.18, 1.799], [-8.812, 2.18, 1.799], [-10.071, 0.0, 1.799], [-6.294, 2.18, 1.799], [-7.553, 0.0, 1.799], [-3.777, 2.18, 1.799], [-5.036, 0.0, 1.799], [-1.259, 0.727, 2.313], [-10.071, -1.454, 2.313], [0.0, 2.907, 2.313], [-7.553, -1.454, 2.313], [-8.812, 0.727, 2.313], [-5.036, 2.907, 2.313], [-6.294, 0.727, 2.313], [-2.518, 2.907, 2.313], [-3.777, 0.727, 2.313], [-1.262, 0.726, 3.859], [-10.07, -1.452, 3.856], [-0.001, 2.907, 3.858], [-7.554, -1.456, 3.858], [-8.815, 0.726, 3.856], [-5.035, 2.907, 3.857], [-6.298, 0.728, 3.858], [-2.521, 2.904, 3.858], [-3.78, 0.728, 3.856], [-3.777, -0.724, 4.367], [-2.521, 1.452, 4.369], [-7.556, 1.451, 4.367], [-10.072, 1.456, 4.366], [-8.811, -0.726, 4.37], [-1.262, 3.632, 4.368], [-6.295, -0.727, 4.366], [-5.039, 1.454, 4.366], [-11.331, -0.729, 4.367], [-2.524, 1.45, 5.921], [-8.819, -0.727, 5.921], [-3.78, -0.728, 5.918], [-7.558, 1.455, 5.92], [-10.068, 1.453, 5.916], [-5.035, 1.453, 5.918], [-6.296, -0.726, 5.923], [-11.331, -0.728, 5.921], [-1.26, 3.637, 5.924], [-5.036, 0.0, 6.415], [-3.78, 2.183, 6.417], [-6.293, 2.179, 6.411], [-8.81, 2.182, 6.418], [-1.265, 2.18, 6.411], [0.008, -0.002, 6.416], [-2.521, -0.004, 6.419], [-10.078, 0.004, 6.416], [-7.562, -0.0, 6.416], [-3.782, 2.182, 7.998], [-1.265, 2.183, 7.992], [-6.294, 2.182, 7.993], [-10.086, 0.007, 7.998], [-8.808, 2.19, 8.001], [-5.044, -0.001, 8.011], [-2.511, -0.001, 8.014], [0.0, 0.004, 8.006], [-7.559, 0.005, 8.006], [-3.779, 0.752, 8.438], [-1.248, 0.716, 8.452], [-6.308, 0.713, 8.452], [-10.048, -1.426, 8.46], [-8.846, 0.752, 8.457], [-2.532, 2.904, 8.476], [-5.029, 2.907, 8.477], [-0.02, 2.897, 8.467], [-7.539, 2.897, 8.466], [-3.772, -0.47, 10.291], [-10.559, 1.803, 10.328], [-8.307, -0.37, 10.329], [-6.086, 1.916, 10.352], [-1.458, 1.917, 10.352], [-3.772, 1.802, 12.066], [-1.503, 4.029, 12.083], [-6.037, -0.332, 12.085], [-10.565, -0.357, 12.094], [-8.306, 1.825, 12.095], [-1.507, 1.839, 13.71], [-10.569, 1.831, 13.716], [-6.034, 1.838, 13.711], [-3.77, -0.356, 13.699], [-8.301, -0.349, 13.717], [-1.508, 4.016, 15.4], [-10.57, -0.348, 15.402], [-6.033, -0.345, 15.401], [-3.77, 1.83, 15.397], [-8.3, 1.833, 15.403], [-1.506, 1.834, 17.057], [-10.569, 1.833, 17.056], [-6.034, 1.833, 17.058], [-3.77, -0.349, 17.056], [-8.301, -0.348, 17.056], [-1.508, 4.016, 18.714], [-10.571, -0.348, 18.71], [-6.032, -0.346, 18.714], [-3.77, 1.83, 18.715], [-8.299, 1.832, 18.71], [-1.508, 1.84, 20.408], [-10.57, 1.83, 20.391], [-6.032, 1.84, 20.408], [-3.77, -0.354, 20.409], [-8.299, -0.35, 20.392]]}}], "notes_on_the_results": {"notes": ["the search could add or remove atoms at the chemical potentials given, as if from a reservoir, and the interface energy includes what that gained; had the two crystals been their only source, with pure elements left over, the same cells would give 3.29 J/m², or less if those elements reacted in turn"]}, "run_times": ["structure search with the learned potential PET-MAD, 4 runs (134 to 242 atoms): 719 to 1,527 s each on 16 vCPUs (AMD EPYC).", "r²SCAN relaxation in our DFT code (225 atoms): 656 s on 16 vCPUs (AMD EPYC).", "r²SCAN single point in our DFT code (225 atoms): 250 s on 16 vCPUs (AMD EPYC)."]}